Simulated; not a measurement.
{"formula": "HgVO3", "space_group": "P-1", "property": "refractive index and optical absorption", "method": {"name": "r²SCAN+rVV10 by independent particles, moved to HSE06's gap, without excitons, local fields, phonons or spin–orbit coupling", "program": "dft", "known_error": "In our tests on 54 crystals with direct gaps over 1.2 eV, it missed the refractive index measured below the gap by 3% on average, while Abbe numbers were about a quarter too high, and absorption near the edge was often only half the measured."}, "notes": ["Local fields would lower the index and the absorption most for light polarised perpendicular to its layers. In our tests on four layered semiconductors, that index less the one within the layers was 0.2 to 0.6 too high, so a large birefringence may be half the real one, and a small one many times too small or of the wrong sign. If p, d or f levels of Hg form a band edge, spin–orbit coupling mixes them, which can brighten a weak or forbidden transition, though not one that parity forbids, and can shrink the spread between polarisations.", "The onsets share the error of HSE06's gap. In our tests on 25 oxides of early transition metals to which it gave 2 to 4 eV, HSE06 missed the measured gap, mostly an edge of absorption, by 0.4 eV on average, and was usually too wide.", "Coordinates of k are in the reciprocal axes of the conventional cell.", "The remaining notes are on the crystal's structure and ground state.", "In our tests on thirteen oxides of pentavalent V, the gap in r²SCAN was from 13% narrower than the measured one to 30% wider, and more often wider."], "caution": "The crystal's structure or ground state is in some doubt; see the notes after the results.", "values": {"refractive_index_at_long_wavelengths": 2.43, "electronic_permittivity": 5.92, "refractive_index_at_589_nm": 2.59, "refractive_index_at_589_nm_by_polarisation": {"at 43° from c": 2.4, "at 29° from a": 2.51, "at 46° from b": 2.85}, "birefringence_at_long_wavelengths": 0.356, "birefringence_at_589_nm": 0.455, "abbe_number": 10, "onset_of_direct_absorption_at_1_per_μm_eV": 3.04, "onset_above_band_gap_eV": 0.3, "onset_of_direct_absorption_at_10_per_μm_eV": 3.12, "direct_absorption_at_589_nm_per_μm": 0, "efficiency_of_an_ideal_solar_cell_0.5_μm_thick_by_direct_absorption_percent": 3.6}, "structure": {"cell": {"a": 3.565, "b": 4.663, "c": 8.658, "alpha": 92.25, "beta": 102.72, "gamma": 89.64}, "sites": [["Hg", "2i", 0.1402, 0.1843, 0.423], ["V", "2i", 0.327, 0.6233, 0.1355], ["O", "2i", 0.2003, 0.4814, 0.909], ["O", "2i", 0.3351, 0.9671, 0.1506], ["O", "2i", 0.4146, 0.5169, 0.3284]], "relaxed_in": "r²SCAN+rVV10", "starting_structure": "a calculated one from the Materials Project"}, "ground_state": {"method": "r²SCAN+rVV10", "program": "dft", "energy_above_hull_meV_per_atom": 0, "magnetic_order": "none"}, "notes_on_the_results": {"notes": ["Every transition is moved up by 0.73 eV, which makes the least direct gap 3.04 eV, as in HSE06. The band gap in HSE06 is 2.74 eV, and without phonons nothing is absorbed between the two.", "The transition across r²SCAN+rVV10's least direct gap, at the zone-boundary point k = (0.5, 0, 0), is weak: its Kane energy 2|p|²/m is 0.66 eV, as a mean over polarisations. The first transition at that point whose mean Kane energy is 1 eV or more lies 0.50 eV higher. But absorption is strong just above that gap, so the transition across the least direct gap doesn't describe the edge.", "Some polarisation reaches 1 per μm at 3.04 eV, and at 3.13 eV all of them do, a spread of 0.09 eV. The first polarisation lies at 31° from c and the last at 41° from a, 86° apart.", "Up to 10 eV, the mean ε₂, smoothed, has peaks of 6.3 at 4.4 eV, 7.9 at 5.3 eV and 6.3 at 7.7 eV.", "Sunlight (AM1.5G) offers 3.6 mA/cm² above the band gap of 2.74 eV, of which a film 500 nm thick on a mirror, with no reflection at its front, absorbs 1.6 by direct transitions. With only the radiative loss of a perfect absorber with that gap, a film's efficiency would be 3.6%.", "The remaining notes are on the crystal's structure and ground state.", "Learned potentials relaxed some other structures of this formula and put them higher, and DFT didn't calculate them, so one may still be lower."]}, "run_times": {"this_property": ["HSE06 single point with band energies (10 atoms, 80 k-points, bands at 5 k-points): 25 s on 16 vCPUs (AMD EPYC).", "r²SCAN+rVV10 single point with independent-particle optics, 2 runs (10 atoms, 120 k-points): 25 s (1 k-point for the optics, 25 empty bands) and 8.8 min (41 empty bands) on 4 vCPUs (AMD EPYC).", "Together these used 43 vCPU-minutes."]}}